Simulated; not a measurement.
{"formula": "Fr4HfS4", "space_group": "I-42m", "property": "electric field gradients and quadrupole couplings", "method": {"name": "r²SCAN+rVV10", "program": "dft", "known_error": "In our tests on 74 crystals, 83 quadrupole couplings of various elements lay typically 10% from the measured ones, and within 25% four times in five, though small ones can be far off."}, "notes": ["The gradients are for atoms at rest. Vzz is the tensor's principal value of largest size. A coupling is the size of eQVzz/h, for the isotope's tabulated quadrupole moment Q (Stone, IAEA, INDC(NDS)-0833, 2021).", "Spin–orbit coupling is left out, which can move the gradients at and beside Hf. In our tests it moved some heavy elements' by next to nothing, and Bi's in Bi₂Se₃ by over half.", "We haven't compared a gradient at Fr with measurement, so the known error doesn't cover it.", "The remaining notes are on the crystal's structure and ground state.", "Nearly all the compounds of Fr from which the hull is built are copies of like elements' compounds, so a missing competing phase is likelier than usual.", "The gap in r²SCAN+rVV10 is typically 20 to 30% too narrow, by our tests."], "structure": {"cell": {"a": 7.125, "c": 14.079}, "sites": [["Fr", "8i", 0.194, 0.194, 0.3536], ["Hf", "2a", 0, 0, 0], ["S", "8i", 0.1926, 0.1926, 0.0995]], "relaxed_in": "r²SCAN+rVV10", "starting_structure": "a guess, made by putting other elements into another crystal's structure, with its cell estimated from like compounds, by learned potentials and a fit to DFT's volumes"}, "values": {"sites": {"Fr": {"Vzz_1e21_V_per_m2": 12.9, "asymmetry": 0.34}, "Hf": {"Vzz_1e21_V_per_m2": -1.37, "asymmetry": 0.0, "isotope": "177Hf", "quadrupole_coupling_size_MHz": 112, "highest_NQR_line_MHz": 24.0}, "S": {"Vzz_1e21_V_per_m2": -0.21, "asymmetry": 0.25, "Vzz_axis": "at 34° to its shortest bond (to Hf)", "isotope": "33S", "quadrupole_coupling_size_MHz": 0.36, "highest_NQR_line_MHz": 0.182}}}, "ground_state": {"method": "r²SCAN+rVV10", "program": "dft", "energy_above_hull_meV_per_atom": 8, "magnetic_order": "none"}, "notes_on_the_results": {"notes": ["By Löwdin's projections, S's p orbital along the axis of Vzz holds 1.65 electrons, and the two across it 1.70 each on average. These counts move charge from anions to cations, so they compare only between sites with like neighbours, and to about 0.03 electron. In our tests an imbalance of under 0.2 electron followed the gradient poorly."]}, "run_times": {"this_property": ["r²SCAN+rVV10 single point with electric field gradients (9 atoms, 147 k-points): 74 s on 4 vCPUs (Intel Xeon).", "r²SCAN+rVV10 single point (9 atoms, 147 k-points): 74 s on 4 vCPUs (Intel Xeon).", "Together these used 9.9 vCPU-minutes."]}}